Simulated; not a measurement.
{"formula": "HfZr2Se6", "space_group": "P-3m1", "property": "lattice thermal conductivity", "of": {"temperature_K": 300}, "method": {"name": "the phonons' Boltzmann equation with three-phonon, four-phonon and isotope scattering, and wave-like tunnelling between branches, on forces from r²SCAN+rVV10", "program": "The DFT code, phono3py 4.13 and FourPhonon 1.3, with our own scripts for the force constants", "known_error": "In our test of r²SCAN+rVV10 near 300 K on 14 crystals of layers or chains, and none of molecules, it was typically a factor of 1.4 from the measured value, and mostly too high."}, "notes": ["Hf and Zr are ordered here on sites with like surroundings, over which a real sample may mix them at random. The conductivity is the ordered model's. Scattering by disorder is left out, so the disordered alloy's may be several times lower, above all where it mixes unlike masses.", "The conductivity is a mean over directions, for the perfect lattice as it is at 0 K, whether or not that survives to this temperature.", "The force constants were fitted to the forces in 100 randomly displaced supercells, with Born charges found by perturbation theory with r²SCAN.", "Across weak bonds the value is the least sure: in three layered crystals, other random supercells moved it by 11 to 24%, and the ratio of the best direction to the worst by up to 37%.", "The strongest bonds set the cubic forces' share, which says little of a loosely held atom.", "The carriers' medians are weighted by the heat that each mode carries, and that of the free path needn't be the product of the other two. These medians follow whichever modes still carry the heat, so more scattering can raise them.", "The carriers' speed along a direction is only its part that way, and the figures that name no direction are of the mean.", "Branches are counted from the lowest at each wavevector.", "The phonons' mesh has 1,083 wavevectors, and a listed mode's share of the heat is that of all its equivalent wavevectors together. The modes nearest Γ also stand for the longer waves that the mesh misses, so their shares, and those of the lowest frequencies, depend on the mesh.", "Tunnelling between branches is in the conductivity, and is left out of the shares of the heat and of the medians.", "The grains' walls are taken to scatter every phonon. The values by axis within one grain include tunnelling.", "An element's sites are numbered in the order in which the structure lists them.", "Wavevectors q are in the reciprocal axes of the conventional cell.", "The values leave out spin–orbit coupling.", "The remaining notes are on the crystal's structure and ground state.", "With spin–orbit coupling a gap in r²SCAN+rVV10 is usually too narrow, so it needn't be nearer the real one than the gap without."], "caution": "The crystal's structure or ground state is in some doubt; see the notes after the results.", "structure": {"cell": {"a": 3.776, "c": 18.574}, "sites": [["Hf", "1a", 0, 0, 0], ["Zr", "2c", 0, 0, 0.3333], ["Se", "2d", "1/3", "2/3", 0.0834], ["Se", "2d", "1/3", "2/3", 0.418], ["Se", "2d", "1/3", "2/3", 0.7515]], "relaxed_in": "r²SCAN+rVV10", "starting_structure": "a calculated one, made by putting other elements into a structure from the Materials Project or the Crystallography Open Database and relaxing it with the learned potential PET-OMat"}, "values": {"conductivity_W_per_m_K": 7.1, "conductivity_by_axis_W_per_m_K": {"a": 10, "b": 10, "c": 1.2}, "isotopically_pure_conductivity_W_per_m_K": 7.2, "conductivity_in_100_nm_grains_W_per_m_K": 4.4, "conductivity_by_axis_within_one_100_nm_grain_W_per_m_K": {"a": 6.3, "b": 6.3, "c": 0.58}, "frequency_below_which_heat_is_carried_in_100_nm_grains_cm-1": {"50%": 66, "90%": 135}, "percent_of_heat_by_the_lowest_three_branches_in_100_nm_grains": 22, "lattice_thermal_diffusivity_mm2_per_s": 4.6, "isochoric_heat_capacity_MJ_per_m3_K": 1.55, "heat_carriers": {"median_free_path_nm": 56, "median_speed_km_per_s": 2.4, "median_lifetime_ps": 18, "percent_of_heat_capacity_that_carries_half_the_heat": 2.3}, "heat_carriers_along_the_best_direction": {"median_speed_km_per_s": 2.1, "median_lifetime_ps": 15, "percent_of_heat_capacity_that_carries_half_the_heat": 1.3}, "heat_carriers_along_the_worst_direction": {"median_speed_km_per_s": 1.4, "median_lifetime_ps": 45, "percent_of_heat_capacity_that_carries_half_the_heat": 0.11}, "frequency_below_which_heat_is_carried_cm-1": {"50%": 47, "90%": 115}, "percent_of_heat_by_frequency_cm-1": {"0 to 20": 13, "20 to 40": 30, "40 to 60": 18, "60 to 80": 13, "80 to 100": 11, "100 to 120": 6, "120 to 140": 4, "140 to 160": 1, "over 160": 4}, "percent_of_heat_by_branch": {"1": 10, "2": 13, "3": 5, "4": 14, "5": 8, "6": 8, "7 to 27": 42}, "modes_that_carry_the_most_heat": [{"branch": 4, "at": "q = (1/19, 0, 0)", "equivalent_wavevectors": 6, "frequency_cm-1": 24, "speed_km_per_s": 4.2, "lifetime_ps": 110, "percent_of_heat": 4.5}, {"branch": 4, "at": "q = (1/19, 0, 1/3)", "equivalent_wavevectors": 6, "frequency_cm-1": 24, "speed_km_per_s": 3.6, "lifetime_ps": 100, "percent_of_heat": 3.2}, {"branch": 2, "at": "q = (1/19, 0, 0)", "equivalent_wavevectors": 6, "frequency_cm-1": 15, "speed_km_per_s": 2.7, "lifetime_ps": 180, "percent_of_heat": 3.2}, {"branch": 2, "at": "q = (0, 1/19, 1/3)", "equivalent_wavevectors": 6, "frequency_cm-1": 16, "speed_km_per_s": 2.3, "lifetime_ps": 170, "percent_of_heat": 2.3}, {"branch": 6, "at": "q = (1/19, 1/19, 1/3)", "equivalent_wavevectors": 12, "frequency_cm-1": 40, "speed_km_per_s": 3.4, "lifetime_ps": 26, "percent_of_heat": 1.2}, {"branch": 5, "at": "q = (0, 1/19, 1/3)", "equivalent_wavevectors": 6, "frequency_cm-1": 27, "speed_km_per_s": 2.9, "lifetime_ps": 56, "percent_of_heat": 1.2}, {"branch": 2, "at": "q = (1/19, 0, 1/3)", "equivalent_wavevectors": 6, "frequency_cm-1": 17, "speed_km_per_s": 2.2, "lifetime_ps": 89, "percent_of_heat": 1.1}, {"branch": 9, "at": "q = (1/19, 1/19, 1/3)", "equivalent_wavevectors": 12, "frequency_cm-1": 48, "speed_km_per_s": 3.6, "lifetime_ps": 22, "percent_of_heat": 1.0}], "heat_capacity_weighted_anharmonic_linewidth_percent_of_frequency": 2.2, "cubic_forces_at_classical_thermal_displacements_percent_of_harmonic": 18, "four_phonon_percent_of_heat_carrying_phonons_scattering": 6, "tunnelling_percent_of_conductivity": 2}, "ground_state": {"method": "r²SCAN+rVV10", "program": "dft", "energy_above_hull_meV_per_atom": 1, "magnetic_order": "none"}, "notes_on_the_results": {"notes": ["The conductivity would be 7% higher without four-phonon scattering, and 10% lower in the relaxation-time approximation.", "Our own correction for the longest sound waves, which phono3py's mesh samples poorly, gives 7% of the conductivity.", "By the fitted force constants, the lowest optical mode at Γ is 19 cm⁻¹, moving the atoms mostly perpendicular to c, with 51% of its kinetic energy on Se (26% on Se1 and 13% on Se2), 33% on Hf and 15% on Zr; and the lowest mode of the waves that double the cell, at A, is 11 cm⁻¹, moving the atoms mostly perpendicular to c, with 50% of its kinetic energy on Se (35% on Se1) and 41% on Hf. Under 40 cm⁻¹ the fit can be off by tens of cm⁻¹, and can hide a weak instability. A mode can be low because its atoms are heavy, so these shares needn't show which atom is held most loosely.", "A separate calculation of its harmonic spectrum, by frozen waves, found no imaginary mode at its own wavevectors.", "The remaining notes are on the crystal's structure and ground state.", "The crystal's relaxation moved far from the starting structure.", "At its size, the gap in r²SCAN+rVV10 is typically 20 to 40% too narrow, by our tests, and can be under half the real one."]}, "run_times": {"this_property": ["Drawing of randomly displaced supercells: 1 s on 4 vCPUs (AMD EPYC).", "r²SCAN+rVV10 single point, 92 runs: from 8 s (27 atoms, 10 k-points) to 38 s (45 atoms, 24 k-points) on 16 vCPUs, summing to 21 min.", "r²SCAN+rVV10 single point, 12 runs (27 atoms, 9 k-points): 18 to 25 s each on 4 vCPUs (AMD EPYC), summing to 4.1 min.", "r²SCAN DFPT permittivity and Born charges with their ground state (9 atoms, 144 k-points, 576-point k-mesh for the density and further k-points of its own for the field's response): 5.0 min on 4 vCPUs (Intel Xeon Platinum 8488C).", "phono3py and FourPhonon, phonon Boltzmann transport with three-phonon scattering and randomly sampled four-phonon processes, after a fit of force constants to given forces (9 atoms, 1,083 three-phonon q-points): 4.1 min on 16 vCPUs (AMD EPYC).", "Together these used 7.3 vCPU-hours."]}}